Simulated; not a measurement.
{"material": "amorphous Sm₀.₉Sr₀.₁O₀.₈₈N₀.₃₈ on GaN", "family": "amorphous insulators on GaN and silicon carbide", "design": {"channel": "GaN", "host": "Sm", "guest": "Sr", "share": 0.1, "nitrogen": 0.3}, "what": "one cell of amorphous Sm₀.₉Sr₀.₁O₀.₈₈N₀.₃₈", "formula": "Sm38Sr4N16O37", "method": "Quenched from the melt with the learned potential PET-MAD, which also gave the vibrations, and relaxed with its cell in r²SCAN (our DFT code). The gap with vibrations is from one snapshot, so its difference from the gap at rest is noisy. A gap is at Γ. It passes over one filled level for every 20 anions, and up to as many empty ones that are spread over fewer than ten atoms. The optical permittivity is from r²SCAN in VASP.", "check_against_measurements": {"summary": "Barriers for holes were compared with 18 photoemission values from three groups, mostly of simple oxides on GaN. A change of insulator within one group's values was 0.63 eV off, against 1.03 eV for predicting no change, but among the metal oxides alone it was hardly better than predicting no change. Barriers for electrons failed the same check (1.6 eV off, no better than no change), and oxynitrides, the interface's own dipole and the other properties are unchecked.", "properties": {"barrier for holes": {"bar": "missed, with an error in a change of 0.63 eV, where 0.5 was allowed and predicting no change gives 1.03", "least_change_taken_as_resolved": "0.65 eV"}}, "failed": {"barrier for electrons": "an error in a change of 1.63 eV, against a bar of 0.50 and 1.60 for predicting no change"}}, "known_limit": "Against 12 measured cases on GaN and SiC, ten of this method's conduction edges were within about 0.8 eV, as often high as low. MgO's was about 3 eV too low, and that of an oxide of Al and Ti 1.5 eV too high. So a change in the barrier for electrons between insulators was no better than predicting none. Where our DFT code holds a lanthanide's 4f shell in the core, it uses pslibrary's PAW files with an added f projector. That projector was set by agreement with VASP, so a repeat in VASP isn't wholly independent.", "caveats": ["The learned potential treated Sm as Y. DFT has Sm with its 4f shell in the core, so the edges leave out any 4f levels.", "By our own rule, a cell is partly crystallised if its cations' strongest Bragg peak is over half a perfect crystal's. Glassy ones have 0.15 to 0.4 of it, and some lie between.", "The hybrid's gaps of these glasses can miss those of real films by about 2 eV either way. Silica's is 9.9 eV against a measured 8.9 (Afanas'ev and Stesmans, 2000), and MgO's barriers on GaN are 2.3 eV for holes and 0.1 for electrons, against a measured 1.2 and 2.8 (Supardan and colleagues, 2019)."], "quench_ps": 13.8, "partly_crystallised": false, "density_g_cm3": 6.491, "optical_permittivity_zz": 4.712, "gap_ev": {"r2scan": 1.793, "hse06": 2.454, "dielectric_dependent_pbe0": 2.912, "dielectric_dependent_pbe0_with_vibrations": 2.659}, "cations": {"Sm": {"anions_around": 5.289, "median_bond_angstrom": 2.353}, "Sr": {"anions_around": 4.75, "median_bond_angstrom": 2.609}}, "largest_force_left_ev_angstrom": 0.046, "structure_from_learned_potential": {"lattice_angstrom": [[11.79, 0.0, 0.0], [0.0, 11.79, 0.0], [0.0, 0.0, 11.79]], "sites_fractional": [["Sm", 0.4981, 0.613, 0.7762], ["Sm", 0.9384, 0.8829, 0.2101], ["O", 0.3628, 0.2215, 0.8155], ["Sm", 0.5001, 0.7213, 0.3314], ["O", 0.9997, 0.5052, 0.5863], ["N", 0.4926, 0.9324, 0.979], ["O", 0.11, 0.3311, 0.7373], ["Sm", 0.1066, 0.9135, 0.9724], ["O", 0.0625, 0.5338, 0.9676], ["Sm", 0.0008, 0.2108, 0.6386], ["N", 0.9483, 0.2278, 0.2013], ["Sr", 0.6239, 0.9805, 0.1606], ["Sm", 0.827, 0.8967, 0.4628], ["Sr", 0.8369, 0.949, 0.7454], ["O", 0.6609, 0.4154, 0.0995], ["N", 0.8638, 0.5658, 0.1127], ["O", 0.7285, 0.2801, 0.4291], ["N", 0.4161, 0.5948, 0.4461], ["O", 0.954, 0.0084, 0.3897], ["Sm", 0.3385, 0.7307, 0.547], ["Sm", 0.2225, 0.7926, 0.2493], ["O", 0.9125, 0.7544, 0.3437], ["Sm", 0.9281, 0.6803, 0.9599], ["O", 0.977, 0.2452, 0.4643], ["Sm", 0.5571, 0.2862, 0.1773], ["O", 0.2412, 0.8668, 0.4286], ["Sm", 0.8435, 0.3813, 0.1429], ["O", 0.6102, 0.239, 0.7772], ["N", 0.4577, 0.1813, 0.0607], ["Sm", 0.8342, 0.1372, 0.0299], ["Sm", 0.3645, 0.8749, 0.8436], ["Sm", 0.0232, 0.654, 0.4744], ["Sm", 0.0746, 0.3352, 0.3298], ["Sm", 0.0943, 0.1175, 0.167], ["N", 0.4251, 0.9003, 0.2307], ["O", 0.7768, 0.9563, 0.2788], ["O", 0.7127, 0.174, 0.1715], ["Sm", 0.565, 0.8937, 0.6397], ["O", 0.6429, 0.6585, 0.2328], ["O", 0.1629, 0.6781, 0.6059], ["Sr", 0.2842, 0.2887, 0.9894], ["Sm", 0.1856, 0.4783, 0.6318], ["Sm", 0.6766, 0.1954, 0.5917], ["Sm", 0.4627, 0.3456, 0.7168], ["N", 0.7196, 0.0136, 0.5773], ["O", 0.7739, 0.7711, 0.0252], ["N", 0.923, 0.7833, 0.5931], ["Sm", 0.8348, 0.1491, 0.333], ["O", 0.7189, 0.0316, 0.9233], ["N", 0.495, 0.8414, 0.4789], ["O", 0.1449, 0.6401, 0.3241], ["O", 0.2718, 0.8452, 0.0237], ["O", 0.0452, 0.761, 0.0978], ["Sm", 0.5285, 0.1134, 0.8897], ["Sm", 0.3085, 0.5132, 0.3107], ["Sm", 0.0809, 0.8362, 0.6846], ["N", 0.3595, 0.6602, 0.2082], ["N", 0.9365, 0.4698, 0.3226], ["O", 0.1749, 0.4209, 0.1932], ["O", 0.9641, 0.0093, 0.0595], ["O", 0.8685, 0.3096, 0.9561], ["Sm", 0.0594, 0.5655, 0.163], ["Sm", 0.1332, 0.0288, 0.4375], ["Sm", 0.8088, 0.6123, 0.3067], ["Sm", 0.3382, 0.2584, 0.4346], ["Sm", 0.4264, 0.7582, 0.0736], ["O", 0.348, 0.4924, 0.7328], ["N", 0.6144, 0.4826, 0.7053], ["O", 0.5454, 0.6737, 0.9523], ["O", 0.1181, 0.9495, 0.236], ["N", 0.8354, 0.2911, 0.6722], ["N", 0.689, 0.7842, 0.7411], ["O", 0.2013, 0.098, 0.0205], ["O", 0.0685, 0.0324, 0.6293], ["Sm", 0.7906, 0.6444, 0.6667], ["Sm", 0.9879, 0.4199, 0.855], ["Sm", 0.3599, 0.0195, 0.0935], ["Sm", 0.2767, 0.0939, 0.7054], ["N", 0.2988, 0.0969, 0.5225], ["O", 0.7617, 0.5675, 0.487], ["O", 0.201, 0.9431, 0.8025], ["O", 0.2162, 0.395, 0.4658], ["N", 0.4213, 0.7654, 0.711], ["O", 0.8544, 0.5468, 0.8239], ["Sm", 0.7332, 0.3754, 0.8037], ["Sm", 0.8627, 0.4033, 0.4989], ["O", 0.4909, 0.2805, 0.5506], ["Sm", 0.6525, 0.8419, 0.9146], ["Sr", 0.5729, 0.4601, 0.4759], ["Sm", 0.3996, 0.9718, 0.4071], ["Sm", 0.6803, 0.5984, 0.0675], ["O", 0.9942, 0.8271, 0.8493], ["O", 0.4455, 0.012, 0.745], ["O", 0.1928, 0.175, 0.3174], ["O", 0.438, 0.3562, 0.3045]]}, "structure_after_r2scan": {"lattice_angstrom": [[12.241, -0.002, -0.115], [-0.002, 11.966, -0.332], [-0.115, -0.332, 12.027]], "sites_fractional": [["Sm", 0.4938, 0.6051, 0.7679], ["Sm", 0.942, 0.885, 0.2112], ["O", 0.3617, 0.2253, 0.8289], ["Sm", 0.5047, 0.7199, 0.3328], ["O", 0.9915, 0.5122, 0.5914], ["N", 0.4946, 0.9351, 0.9835], ["O", 0.1025, 0.3266, 0.729], ["Sm", 0.1117, 0.911, 0.9758], ["O", 0.058, 0.5336, 0.962], ["Sm", 0.9921, 0.2042, 0.6297], ["N", 0.9452, 0.2276, 0.2043], ["Sr", 0.6288, 0.9708, 0.1664], ["Sm", 0.8329, 0.9013, 0.4645], ["Sr", 0.8355, 0.949, 0.7497], ["O", 0.6626, 0.4145, 0.105], ["N", 0.8651, 0.5658, 0.1123], ["O", 0.7221, 0.2807, 0.4245], ["N", 0.4225, 0.5964, 0.4449], ["O", 0.9568, 0.011, 0.3915], ["Sm", 0.3391, 0.7338, 0.5439], ["Sm", 0.2221, 0.7904, 0.2402], ["O", 0.9203, 0.7547, 0.3399], ["Sm", 0.9282, 0.6812, 0.9572], ["O", 0.9672, 0.253, 0.4603], ["Sm", 0.5636, 0.2866, 0.1882], ["O", 0.2504, 0.8702, 0.4214], ["Sm", 0.843, 0.3812, 0.1418], ["O", 0.6073, 0.2358, 0.7772], ["N", 0.4569, 0.1872, 0.0681], ["Sm", 0.8336, 0.1322, 0.0295], ["Sm", 0.3656, 0.8731, 0.8442], ["Sm", 0.0262, 0.6468, 0.4657], ["Sm", 0.0704, 0.3439, 0.3351], ["Sm", 0.0966, 0.1241, 0.1668], ["N", 0.4354, 0.9026, 0.2345], ["O", 0.7798, 0.9547, 0.2805], ["O", 0.7119, 0.1637, 0.1693], ["Sm", 0.567, 0.8993, 0.646], ["O", 0.6442, 0.6742, 0.219], ["O", 0.1646, 0.6777, 0.6017], ["Sr", 0.2877, 0.2868, 0.0044], ["Sm", 0.1785, 0.4803, 0.638], ["Sm", 0.6759, 0.1974, 0.5904], ["Sm", 0.4566, 0.3318, 0.712], ["N", 0.7274, 0.0161, 0.5837], ["O", 0.7761, 0.7719, 0.0252], ["N", 0.9225, 0.7808, 0.5879], ["Sm", 0.8349, 0.1498, 0.3317], ["O", 0.7183, 0.0269, 0.9154], ["N", 0.4921, 0.8488, 0.4831], ["O", 0.1519, 0.6378, 0.3186], ["O", 0.2768, 0.8413, 0.0302], ["O", 0.0527, 0.758, 0.0997], ["Sm", 0.5276, 0.1159, 0.8958], ["Sm", 0.3117, 0.5122, 0.307], ["Sm", 0.0789, 0.8365, 0.6832], ["N", 0.3644, 0.6577, 0.2075], ["N", 0.9357, 0.4793, 0.3275], ["O", 0.1681, 0.4075, 0.1855], ["O", 0.9665, 0.0078, 0.0594], ["O", 0.8702, 0.3048, 0.9576], ["Sm", 0.0584, 0.5622, 0.1571], ["Sm", 0.1379, 0.0268, 0.4352], ["Sm", 0.804, 0.6196, 0.3063], ["Sm", 0.3307, 0.2607, 0.4341], ["Sm", 0.4327, 0.7558, 0.0749], ["O", 0.3473, 0.4881, 0.7273], ["N", 0.6058, 0.4676, 0.697], ["O", 0.5472, 0.6709, 0.9445], ["O", 0.1206, 0.9545, 0.2351], ["N", 0.8336, 0.2967, 0.6744], ["N", 0.6997, 0.7903, 0.7361], ["O", 0.2058, 0.0975, 0.021], ["O", 0.069, 0.0265, 0.6304], ["Sm", 0.8001, 0.6492, 0.6611], ["Sm", 0.9788, 0.4122, 0.8488], ["Sm", 0.3658, 0.0219, 0.1002], ["Sm", 0.2643, 0.0969, 0.7175], ["N", 0.2916, 0.1081, 0.536], ["O", 0.7488, 0.5706, 0.4808], ["O", 0.2002, 0.9376, 0.8068], ["O", 0.2133, 0.4036, 0.4684], ["N", 0.4326, 0.7662, 0.7082], ["O", 0.8488, 0.5481, 0.8247], ["Sm", 0.726, 0.3799, 0.8053], ["Sm", 0.8537, 0.4083, 0.5003], ["O", 0.4936, 0.2692, 0.5415], ["Sm", 0.6536, 0.8387, 0.9118], ["Sr", 0.5674, 0.4528, 0.4781], ["Sm", 0.4035, 0.9803, 0.4127], ["Sm", 0.6835, 0.5966, 0.0582], ["O", 0.9946, 0.8246, 0.848], ["O", 0.4373, 0.0127, 0.752], ["O", 0.1895, 0.1761, 0.3263], ["O", 0.4385, 0.3574, 0.3107]]}, "run_times": ["r²SCAN and HSE06 on the channel's crystal in our DFT code (4 atoms): 11 s on 16 vCPUs (Intel Xeon).", "melt, quench and vibrations of the glass with PET-MAD, 6 runs (95 atoms): 736 to 1,253 s each on 4 vCPUs (AMD EPYC, Intel Xeon).", "r²SCAN relaxation of the glass in our DFT code, 6 runs (95 atoms): 220 to 1,102 s each on 16 vCPUs (Intel Xeon).", "levels of the glass in our DFT code, once with HSE06 and twice with dielectric-dependent PBE0, 6 runs (95 atoms): 333 to 635 s each on 16 vCPUs (Intel Xeon).", "melt and quench of the insulator on the channel with PET-MAD, 10 runs (282 atoms): 790 to 1,438 s each on 16 vCPUs (AMD EPYC, Intel Xeon).", "r²SCAN relaxation of the stack in our DFT code, 10 runs (372 atoms): 877 to 1,433 s each on 16 vCPUs (Intel Xeon)."]}